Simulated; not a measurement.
{"formula": "TiH2", "space_group": "Fm-3m", "property": "orbital make-up of the electronic states", "method": {"name": "r²SCAN, with Löwdin's projections of the states", "program": "our DFT code", "known_error": "In our tests on 61 crystals, our DFT code and VASP agreed within 0.05 eV on a centre and 1 point on a share nine times in ten, but another choice of orbitals often changes a share by 10 to 60% of itself, and typically moves a centre by 0.1 eV, or by 0.3 for an early metal's d and 0.7 for a metal's p."}, "notes": ["Our DFT code projects the states on free atoms' orbitals, made orthogonal by Löwdin's method, and our own script averages over energy, so counts and shares are approximate.", "A shell's centre is the mean energy of the middle 80% of its filled states, over all its element's atoms, and its marks are the means around their 10% and 90% points. Its count includes its share of the bonds, so a formally empty shell has one too.", "Energies are from the Fermi level, and states are counted down to −12 eV, or −17 for Ti 3d. A shell may have gaps between its marks, so its centre is a mean and needn't be a level. Weight in a distant band can pull a mark far out, and the centre too.", "Densities of states are of both spins, and are converged to about 5%, except beside narrow peaks and in dips. Those at the Fermi level are averaged over about 0.1 eV, so beside a steep edge they take in its tail.", "The rest of the states lies in shells that aren't named, such as most elements' outer s, or in no orbital, as between the atoms. Most metals' empty p shells aren't projected on, so their neighbours' counts and shares take in part of that weight."], "caution": "The crystal's structure or ground state is in some doubt; see the notes after the results.", "values": {"filled_shells": {"Ti 3d": {"electrons_per_atom": 3.0, "centre_eV": -2.84, "lower_mark_eV": -6.7, "upper_mark_eV": -0.2}, "H 1s": {"electrons_per_atom": 1.2, "centre_eV": -6.54, "lower_mark_eV": -8.8, "upper_mark_eV": -5.0}}, "states_at_the_fermi_level_per_eV_per_atom": 0.5, "mean_states_per_eV_per_atom_in_ranges_from_the_fermi_level": {"−1.5 to 0 eV": 0.27, "−0.3 to 0 eV": 0.43, "0 to 0.3 eV": 0.51, "0 to 1.5 eV": 0.53}, "shares_at_the_fermi_level_percent": {"Ti 3d": 98, "the rest": 2}, "states_at_the_fermi_level_per_eV_per_atom_of_its_element": {"Ti 3d": 1.47, "H 1s": 0.001}}, "structure": {"cell": {"a": 4.405}, "sites": [["Ti", "4a", 0, 0, 0], ["H", "8c", 0.25, 0.25, 0.25]], "relaxed_in": "r²SCAN", "starting_structure": "a calculated one from the Materials Project"}, "ground_state": {"method": "r²SCAN", "program": "our DFT code", "energy_above_hull_meV_per_atom": 0, "magnetic_order": "ferromagnetic", "kind_of_order_is_decided_in_this_method": false}, "notes_on_the_results": {"notes": ["Within 1.5 eV of the Fermi level the density of states, per eV and atom and averaged over about 0.1 eV, is highest (0.66) at +1.10 eV. Within 1.5 eV of the Fermi level it is lowest (0.23) at −0.85 eV.", "The remaining notes are on the crystal's structure and ground state.", "The magnetic order is undecided, since the lowest states are too close to rank with confidence. DFT often gives a metal weak moments that the real one lacks, so this one's may not be real."]}, "run_times": {"this_property": ["Our DFT code, r²SCAN single point with density of states (3 atoms, 14×14×14 k-mesh, 26×26×26 k-mesh for the density of states, spin-polarised): 13 s on 4 vCPUs (AMD EPYC)."]}}